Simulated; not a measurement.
{"formula": "Y3Zr3TaN8", "space_group": "R-3m", "property": "band gap", "method": {"name": "HSE06, without phonons or spin–orbit coupling, but for the values that name the coupling", "program": "dft", "known_error": "In our tests HSE06 closed several narrow gaps, of up to 0.3 eV, and an optical one of 0.75 eV. A zero can also be false where the real crystal has a lower symmetry."}, "notes": ["The calculation keeps the crystal's symmetry, so it could miss a gap that needs orbitals or charges to order, or atoms to pair."], "structure": {"cell": {"a": 6.517, "c": 16.546}, "sites": [["Y", "9d", 0.5, 0, 0.5], ["Zr", "9e", 0.5, 0, 0], ["Ta", "3a", 0, 0, 0], ["N", "6c", 0, 0, 0.2558], ["N", "18h", 0.1568, 0.8432, 0.0713]], "relaxed_in": "r²SCAN", "starting_structure": "a calculated one from the Alexandria database"}, "values": {"band_gap_eV": 0.0, "band_gap_with_spin_orbit_eV": 0.0}, "ground_state": {"method": "r²SCAN", "program": "dft", "energy_above_hull_meV_per_atom": 41, "band_gap_eV": 0.0, "band_gap_with_spin_orbit_eV": 0.0, "magnetic_order": "none"}, "notes_on_the_results": {"notes": ["When HSE06 is made self-consistent with spin–orbit coupling, there is still no gap."]}, "run_times": {"this_property": ["HSE06 single point with band energies (15 atoms, 4×4×4 k-mesh, bands at 7 k-points): 33 s on 16 vCPUs (AMD EPYC).", "HSE06 single point (15 atoms, 4×4×4 k-mesh): 21 s on 16 vCPUs (AMD EPYC).", "r²SCAN+SOC single point with band energies (15 atoms, 5×5×5 k-mesh, with a search for the band edges over many further k-points): 19 s on 16 vCPUs (AMD EPYC).", "HSE06+SOC single point with band energies (15 atoms, 4×4×4 k-mesh, bands at 3 k-points): 2.4 min on 32 vCPUs (AMD EPYC).", "Together these used 96 vCPU-minutes."]}}